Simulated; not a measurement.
{"formula": "ScAuIn2", "space_group": "I4/mmm", "property": "Mössbauer parameters", "of": {"nucleus": "197Au"}, "method": {"name": "r²SCAN", "program": "dft", "known_error": "Those of linear gold(I) were 11 to 38% too small, and those of square-planar gold(III) up to 1.9 mm/s off, most of all where the measured one is near zero."}, "notes": ["Spin–orbit coupling is left out, which can move the gradients at and beside Au and In. In our tests it moved some heavy elements' by next to nothing, and Bi's in Bi₂Se₃ by over half.", "The line was fitted to shifts from −1.47 to +2.45 mm/s, so one outside that range may be further off."], "values": {"sites": {"Au": {"isomer_shift_mm_per_s": null, "quadrupole_splitting_mm_per_s": -0.4, "Vzz_1e21_V_per_m2": -3.78, "asymmetry": 0, "Vzz_axis": "along c"}}}, "structure": {"cell": {"a": 4.563, "c": 16.142}, "sites": [["Sc", "4e", 0, 0, 0.1331], ["Au", "4d", 0, 0.5, 0.25], ["In", "4c", 0, 0.5, 0], ["In", "4e", 0, 0, 0.3576]], "relaxed_in": "r²SCAN", "starting_structure": "a calculated one from the Alexandria database"}, "ground_state": {"method": "r²SCAN", "program": "dft", "energy_above_hull_meV_per_atom": 41, "magnetic_order": "none"}, "notes_on_the_results": {"notes": ["The parameters are for atoms at rest. Velocities are for the γ ray of 77.3 keV. The splitting has the sign of eQVzz, for the ground level's tabulated quadrupole moment Q of +547 mb (Stone, IAEA, INDC(NDS)-0833, 2021).", "At Au the isomer shift comes out as +3.76 mm/s.", "At Au, a coarser mesh of k-points changes the quadrupole splitting by 0.02 mm/s.", "By Löwdin's projections in the DFT code, Au's d orbitals hold 9.65 electrons, and dxy + dx²−y² − (dxz + dyz)/2 − dz² is +0.03, with z along the axis of Vzz. These counts move charge from anions to cations, so they compare only between sites with like neighbours, and to about 0.03 electron. A positive imbalance makes Vzz more positive, but uneven p orbitals, which aren't counted, often outweigh it.", "The isomer shift is against a source in Pt, from the density at the nucleus by a straight line that is fitted to the measured shifts of 12 sites. It misses those by nearly a fifth of their range, so the shift isn't given as a value."]}, "run_times": {"this_property": ["r²SCAN single point with electric field gradients (8 atoms, 2,352 k-points): 2.2 min on 4 vCPUs (Intel Xeon).", "r²SCAN single point with electric field gradients on a coarser k-mesh as a check (8 atoms, 1,125 k-points): 30 s on 4 vCPUs (Intel Xeon).", "r²SCAN single point (8 atoms, 512 k-points): 19 s on 4 vCPUs (AMD EPYC).", "Together these used 12 vCPU-minutes."]}}